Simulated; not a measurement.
{"formula": "Cd4Te3Se", "space_group": "P-43m", "property": "point defect", "of": {"defect": "Te vacancy"}, "method": {"name": "HSE06 supercell at one k-point, with the atoms held where r²SCAN+rVV10 left them after a search in PBEsol, and corrected for its size", "program": "VASP 6.6.1, with our DFT code for the band gap and the permittivities, and pydefect 0.10.1 for the correction", "known_error": "Seven anion vacancies' levels were 0.5 eV from measured ones on average."}, "notes": ["Charges from +2 to 0 were calculated, in a supercell of 48 atoms whose images lie 11.1 Å apart. There, at one mean-value k-point, away from Γ, VASP relaxed seven defect structures with PBEsol, and then, with r²SCAN+rVV10, the best at each charge that the defect held. A relaxation stops, often at its first step in the second functional, once it is predicted to gain under 4 meV more in the first or 8 meV in the second, and that gain is counted. One that runs out of steps may have up to 50 meV left. The size correction (after Kumagai and Oba) uses a static permittivity of 10.5.", "The remaining notes are on the crystal's structure and ground state.", "Without spin–orbit coupling, a narrow gap in r²SCAN+rVV10 of a compound of Sb, Te, Hg or Tl can be too wide as well as too narrow.", "With spin–orbit coupling a gap in r²SCAN+rVV10 is usually too narrow, so it needn't be nearer the real one than the gap without."], "caution": "Some of these results are doubtful; see the notes after them.", "values": {"host_band_gap_eV": 1.44, "stable_charges": [2, 0], "further_charges_may_be_stable": true, "transition_levels": [{"charges": "+2/0", "above_valence_band_eV": 1.06, "below_conduction_band_eV": 0.38}]}, "structure": {"cell": {"a": 6.414}, "sites": [["Cd", "4e", 0.2409, 0.2409, 0.2409], ["Te", "3c", 0, 0.5, 0.5], ["Se", "1a", 0, 0, 0]], "relaxed_in": "r²SCAN+rVV10", "starting_structure": "an ordered model of a disordered alloy, made by putting other elements into a structure from the Materials Project or the Crystallography Open Database and relaxing it with the learned potential PET-OMat"}, "ground_state": {"method": "r²SCAN+rVV10", "program": "our DFT code", "energy_above_hull_meV_per_atom": 11, "magnetic_order": "none"}, "notes_on_the_results": {"notes": ["VASP then ran HSE06 on four of the defect's structures and on the perfect cell, with the atoms held. Those are the states that were stable in r²SCAN or might become so, and the hybrid hasn't tested any other charge. The valence-band top is the perfect cell's highest level, moved by r²SCAN's step from its k-point to the true top, and the gap of 1.4 eV is HSE06's by our DFT code. These values leave out spin–orbit coupling, which narrows the ground state's gap by 0.23 eV.", "As the Fermi level rises through the gap, the defect's charge goes from +2 to 0. (+2/0) lies 1.06 eV above the valence-band top and 0.38 eV below the conduction-band bottom. It takes more than one electron at once (negative U), and there the charge +1 lies 0.33 eV higher by a hydrogen-like estimate. No negative state was found to be stable in the gap.", "Counting from the valence-band top, the study from r²SCAN+rVV10's energies, in the same gap, has (+2/0) at 0.83 eV.", "At a charge of +2, its 4 nearest Cd (at first 2.81 Å away) move about 0.6 Å outwards. At a charge of 0, its 4 nearest Cd (at first 2.81 Å away) move by up to 0.5 Å outwards and 0.8 Å inwards.", "No run was made at a negative charge, since the search stops where PBEsol shows no level of the defect's own for more electrons, so such a state isn't ruled out.", "Another form of this crystal is 3 meV per atom lower, so this one may be unstable to a distortion that this supercell can't hold."]}, "run_times": {"this_property": ["Our DFT code, r²SCAN single point, 2 runs (8 atoms): 7 s (32 k-points) and 11 s (128 k-points) on 4 vCPUs (AMD EPYC).", "Our DFT code, r²SCAN single point with band energies, 3 runs (8 atoms): from 4 s (32 k-points, bands at 2 k-points) to 10 s (5×5×5 k-mesh, bands at 4 k-points) on 4 vCPUs (AMD EPYC), summing to 21 s.", "Our DFT code, HSE06 single point (8 atoms, 54 k-points): 25 s on 16 vCPUs (AMD EPYC).", "Our DFT code, r²SCAN DFPT Γ-point phonons, permittivity and Born charges with their ground state (8 atoms, 5×5×5 k-mesh, 7×7×7 k-mesh for the density and further k-points of its own for the field's response): 68 s on 16 vCPUs (AMD EPYC).", "pydefect, finite-size charge corrections, 12 runs: 1 to 4 s each on 4 vCPUs (AMD EPYC), summing to 29 s.", "Its runs, timed or not, include those on the perfect crystal, and the semilocal search for the defect's structures."]}}